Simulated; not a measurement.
{"formula": "ScNi", "space_group": "Pm-3m", "property": "relaxed structure and ground state", "method": {"name": "PBE+D3", "program": "dft", "in_general": "The crystal is relaxed with density functional theory in a plane-wave PAW code, using PBE+D3, with spin. That is PBE, a GGA functional, with the D3(BJ) correction for dispersion forces. DFT starts from a learned potential's guess (PET-MAD or PET-OMat) where that lies near the starting structure, and from the starting structure too where the guess goes far. A few collinear magnetic orders are tried wherever a moment survives, and the relaxation keeps the starting symmetry unless such an order lowers it. All this is at 0 K, for perfectly ordered crystals, without zero-point energy, spin–orbit coupling or a Hubbard U."}, "values": {"volume_Å3_per_atom": 15.25, "density_g_per_cm3": 5.64, "formation_energy_eV_per_atom": -0.533, "band_gap_eV": 0.0, "magnetic_order": "none"}, "structure": {"cell": {"a": 3.124}, "sites": [["Sc", "1a", 0, 0, 0], ["Ni", "1b", 0.5, 0.5, 0.5]], "relaxed_in": "PBE+D3", "starting_structure": "a measured one from the Crystallography Open Database", "before_relaxation": {"space_group": "Pm-3m", "cell": {"a": 3.171}, "sites": [["Sc", "1a", 0, 0, 0], ["Ni", "1b", 0.5, 0.5, 0.5]]}}, "measured": ["Measured at an unlisted temperature: a = 3.171 Å (Transactions of the Metallurgical Society of AIME 224, 1082, 1962; COD 1523178). The relaxed volume is 4.4% smaller."], "notes_on_the_results": {"notes": ["Relaxed ScNi: space group Pm-3m, 2 atoms in the primitive cell, 15.25 Å³ per atom, 5.64 g/cm³", "Neighbours: Sc has 8 Ni at 2.71 Å and 6 Sc at 3.12 Å. Ni has 8 Sc at 2.71 Å and 6 Ni at 3.12 Å.", "Formation energy: −0.533 eV per atom, from hcp Sc (space group P6_3/mmc) and ferromagnetic fcc Ni (space group Fm-3m).", "Magnetism: no moments. No lower state came from starting with parallel or opposed spins.", "Band gap (PBE+D3): none, so it is a metal. The density of states at the Fermi level, averaged over about 0.1 eV, is 0.67 per eV per atom."]}, "run_times": {"this_calculation": ["PBE+D3 single point, 8 runs: from 1 s (2 atoms, 2,048 k-points, light settings) to 18 s (4 atoms, 1,024 k-points, spin-polarised, light settings) on 4 vCPUs (Intel Xeon), summing to 43 s.", "PBE+D3 relaxation, 2 runs (2 atoms): 4 s (2,916 k-points, 5 steps) and 13 s (6,912 k-points, 4 steps) on 4 vCPUs (Intel Xeon).", "PBE+D3 single point with band energies (2 atoms, 1,458 k-points, bands at 231 k-points): 2 s on 4 vCPUs (Intel Xeon).", "s-dftd3, D3 dispersion energies at several volumes (2 atoms): 1 s on 4 vCPUs (AMD EPYC).", "Together these used 4.2 vCPU-minutes."]}}